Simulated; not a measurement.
{"formula": "Ti6MnIr5", "space_group": "Cmmm", "property": "Mössbauer parameters", "of": {"nucleus": "193Ir"}, "method": {"name": "r²SCAN", "program": "dft", "known_error": "These runs use the DFT code's usual PAW data, as the ground state did."}, "notes": ["The hyperfine field rests on the calculated magnetic order, leaves out its orbital and dipolar parts, which can be as large, and isn't given as a value. It has hardly been tested at this nucleus, and may be several times off.", "Spin–orbit coupling is left out, which can move the gradients at and beside Ir. In our tests it moved some heavy elements' by next to nothing, and Bi's in Bi₂Se₃ by over half.", "The gradients are those of the magnetic state, whose order, uneven filling of the orbitals or slight distortion can give a site a gradient or an asymmetry that the structure's symmetry forbids.", "The remaining notes are on the crystal's structure and ground state.", "r²SCAN can give a metal moments that are too large, or that the real one lacks, and can choose the wrong order."], "caution": "Some of these results are doubtful; see the notes after them.", "structure": {"cell": {"a": 4.202, "b": 12.622, "c": 6.603}, "sites": [["Ti", "4k", 0, 0, 0.2394], ["Ti", "8n", 0, 0.3356, 0.2455], ["Mn", "2b", 0.5, 0, 0], ["Ir", "2c", 0.5, 0, 0.5], ["Ir", "4i", 0, 0.1666, 0], ["Ir", "4j", 0, 0.1671, 0.5]], "relaxed_in": "r²SCAN", "starting_structure": "a calculated one from the Alexandria database"}, "values": {"sites": {"Ir1": {"isomer_shift_mm_per_s": 1.38, "quadrupole_splitting_mm_per_s": 0.06, "Vzz_1e21_V_per_m2": 0.35, "asymmetry": 0.68, "Vzz_axis": "along c", "contact_hyperfine_field_T": null}, "Ir2": {"isomer_shift_mm_per_s": 1.86, "quadrupole_splitting_mm_per_s": 2.21, "Vzz_1e21_V_per_m2": 14.3, "asymmetry": 0.05, "Vzz_axis": "along c", "contact_hyperfine_field_T": null}, "Ir3": {"isomer_shift_mm_per_s": 1.23, "quadrupole_splitting_mm_per_s": 1.14, "Vzz_1e21_V_per_m2": 7.42, "asymmetry": 0.01, "Vzz_axis": "along c", "contact_hyperfine_field_T": null}}, "mean_isomer_shift_mm_per_s": 1.51}, "ground_state": {"method": "r²SCAN", "program": "dft", "energy_above_hull_meV_per_atom": 43, "magnetic_order": "antiferromagnetic", "kind_of_order_is_decided_in_this_method": false}, "notes_on_the_results": {"notes": ["The parameters are for atoms at rest. Velocities are for the γ ray of 73 keV. The splitting has the sign of eQVzz, for the ground level's tabulated quadrupole moment Q of +751 mb (Stone, IAEA, INDC(NDS)-0833, 2021). A site's number counts its element's sites in the structure's order.", "At Ir1, a coarser mesh of k-points changes the quadrupole splitting by 0.01 mm/s.", "At Ir1 the calculation gives a contact hyperfine field of size 19.2 T.", "At Ir2 the calculation gives a contact hyperfine field of size 2.7 T.", "At Ir3, a coarser mesh of k-points changes the quadrupole splitting by 0.07 mm/s.", "At Ir3 the calculation gives a contact hyperfine field of size 1.7 T.", "By Löwdin's projections in the DFT code, Ir1's d orbitals hold 7.97 electrons, and dxy + dx²−y² − (dxz + dyz)/2 − dz² is −0.02, with z along the axis of Vzz; Ir2's d orbitals hold 7.99 electrons, and dxy + dx²−y² − (dxz + dyz)/2 − dz² is −0.11, with z along the axis of Vzz; Ir3's d orbitals hold 8.02 electrons, and dxy + dx²−y² − (dxz + dyz)/2 − dz² is −0.10, with z along the axis of Vzz. These counts move charge from anions to cations, so they compare only between sites with like neighbours, and to about 0.03 electron. A positive imbalance makes Vzz more positive, but uneven p orbitals, which aren't counted, often outweigh it.", "The isomer shift is against Ir metal, from the density at the nucleus by a straight line that is fitted to the measured shifts of 7 sites. So few sites make the known error itself unsure, and five of them are complex ions, which we calculated in salts of our own choice.", "The remaining notes are on the crystal's structure and ground state.", "The magnetic order is undecided, since the lowest states are too close to rank with confidence."]}, "run_times": {"this_property": ["r²SCAN single point with electric field gradients (24 atoms, 560 k-points, spin-polarised): 3.7 min on 16 vCPUs (Intel Xeon).", "r²SCAN single point with electric field gradients on a coarser k-mesh as a check (24 atoms, 270 k-points, spin-polarised): 6.3 min on 16 vCPUs (Intel Xeon).", "r²SCAN single point (24 atoms, 240 k-points, spin-polarised): 2.9 min on 16 vCPUs (AMD EPYC).", "Together these used 3.5 vCPU-hours."]}}